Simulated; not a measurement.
{"fragment": "MoCl2", "formula": "MoCl2", "face": "Mo(321)", "about": "Part of a network of reactions for the thermal atomic layer deposition of Mo on itself. The slab was cut from the crystal at rev-vdW-DF2's lattice (a = 3.149 Å), and is 8.2 Å thick, with its lowest 45% of atoms held. It has narrow (110) terraces, between close-packed steps. In rev-vdW-DF2's tests of this slab with Cl, CO and an adatom, a finer k-mesh than the energies' moved an energy of adsorption by up to 0.02 eV (0.9%), a wider cell (where the site was the same) by 0.010 eV (0.5%), and more held layers by 0.007 eV (0.4%), where the percentages are of those energies' mean size.", "method": "Plane-wave PAW DFT. rev-vdW-DF2 made the structures and vibrations, from starts that learned potentials proposed, and r²SCAN+rVV10, optB88-vdW and RPBE are single points on those structures. optB88-vdW is close kin to rev-vdW-DF2, so their agreement shows little, and RPBE has no dispersion, so it binds large fragments too weakly. A star marks what is adsorbed. Each fragment is alone in its cell on a clean face, where a film that grows is crowded and rough. Energies are electronic, with no zero-point energy unless they say so. The slab is Mo66, with its lowest 30 atoms held, in a cell of 1.11 nm² by 22.5 Å, with a dipole correction. Its k-mesh is 2×2 shifted for structures and 3×3 for energies, which are extrapolated from a Gaussian smearing of 0.2 eV. Each energy had a search for lower electronic states. rev-vdW-DF2's also tested for a magnet, and the other methods have spin only where it found one. Free molecules and solids were relaxed in rev-vdW-DF2 too, in cells and meshes of their own, and each method has one cutoff for them and the slab. Atoms count as bonded within 1.22 times the sum of their covalent radii plus 0.1 Å, and hollows of different stacking aren't told apart. Wavenumbers are with the slab held still, so by the reduced mass the stretch of a bond to one of its atoms is too low, by up to about half where that atom is much the lighter.", "search": "The learned potential PET-MAD relaxed 112 starts, which were made by docking it at random sites. It then tried 64 changes to the lowest. Another learned potential relaxed 144 more starts. DFT relaxed 5 of the proposed structures.", "known_errors": ["Against 9 binding energies of H, O and small molecules on Ru, Rh and Ir, derived from measurements, the mean absolute error was 0.33 eV (29% of the mean size) in rev-vdW-DF2, 0.49 (43%) in r²SCAN+rVV10, 0.33 (29%) in optB88-vdW and 0.29 (25%) in RPBE. In rev-vdW-DF2, all of them were too strong. RPBE's error is mostly that of NH₃ and two alkanes, which it binds too weakly or not at all. In rev-vdW-DF2, 7 differences between them of over 0.2 eV (0.61 on average) were 25% off, and 100% had the right sign. So rev-vdW-DF2 missed our pass mark (0.2 eV and 25%, with differences under 50% off and 85% right in sign). Trends between faces are barely tested. No measured case had a halogen, a precursor or a large ligand, or was on Mo or a compound.", "In all 26 whole reactions that were checked against tabulated enthalpies (of metal halides, carbonyls and RuO₄), all four methods put the way from the gaseous precursor to the film too far uphill, by a mean 1.6 to 1.9 eV a molecule (47% to 57% of the mean size). Their spread doesn't show this error, and how it's shared among the steps is unknown.", "A random 75 early fragments were searched again, about three times as hard and from another seed. In rev-vdW-DF2 that found a state over 0.1 eV lower (3% of a mean formation energy) in 6 of them, by at most 0.8 eV. The larger ones among them had had about 50 to 65 starts on PET-MAD, where later ones have 112."], "first_starts_that_became_something_else_on_PET-MAD": {"MoCl* + Cl*": 32, "Mo* + 2 Cl*": 9}, "formation_energy_eV": {"reaction": "Mo(solid) + 2 HCl(g) → MoCl2* + H2(g)", "rev-vdW-DF2": -3.9, "r²SCAN+rVV10": -4.19, "optB88-vdW": -4.0, "RPBE": -3.04, "range": "1.15 eV, 30% of their mean size (0.29 eV without RPBE)", "signs": "agree"}, "in_rev-vdW-DF2": {"bonded": "Mo to 6 Mo; Cl to 2 Mo; Cl to 1 Mo", "bonds_to_the_slab_Å": {"Mo1–Mo(s)": [2.4, 2.62, 2.78, 2.85, 3.0, 3.01], "Cl2–Mo(s)": [2.52, 2.57], "Cl3–Mo(s)": [2.54]}, "own_bonds_Å": {"Mo1–Cl2": 2.63, "Mo1–Cl3": 2.45}, "bader_charge_e": -0.86, "bader_charges_e": {"Mo1": 0.35, "Cl2": -0.61, "Cl3": -0.6}, "work_function_eV": {"clean": 4.45, "with_it": 4.6}, "d_band_centre_of_the_bonded_atoms_when_clean_eV": -0.2, "largest_move_of_a_slab_atom_Å": 0.13, "wavenumbers_cm-1": "68 91 110 137 145 165 207 248 270", "poses_and_their_eV_above_it_on_the_structures_mesh": [["Mo to 6 Mo; Cl to 2 Mo; Cl to 1 Mo", 0.0], ["Mo to 6 Mo; Cl to 2 Mo (×2)", 0.13]], "structure_Å": "Mo1 0.00 0.00 0.71; Cl2 -1.63 -1.45 2.17; Cl3 -0.48 2.13 1.83; Mo(s) -0.87 0.12 -1.52; Mo(s) 1.18 -1.78 -1.41; Mo(s) 2.12 0.64 -0.69; Mo(s) 0.11 2.52 -0.61; Mo(s) -2.87 -0.63 0.07; Mo(s) -0.81 -2.58 0.08"}, "doubts": ["Some of these results are doubtful; see the notes after them."], "notes_on_the_results": {"doubts": ["In DFT 3 of its 5 starts didn't stay whole, and the lowest of those became Mo* + 2 Cl*, so this minimum may be a high and short-lived one, whose energy is no guide to how strongly the face binds it."]}, "run_times": ["a search for a fragment's poses with the learned potential PET-MAD (69 atoms): 324 s on 16 vCPUs (AMD EPYC).", "relaxations with a learned potential, and not DFT (69 atoms): 7 s on one shared H100.", "rev-vdW-DF2 relaxation of a slab, 6 runs (66 to 69 atoms): 29 to 219 s each on 16 vCPUs (AMD EPYC).", "rev-vdW-DF2 single point on a slab, with a search for lower electronic states, 3 runs (66 to 69 atoms): 15 to 498 s each on 16 vCPUs (AMD EPYC).", "r²SCAN+rVV10 single point on a slab, with a search for lower electronic states, 2 runs (66 to 69 atoms): 109 to 181 s each on 16 vCPUs (AMD EPYC).", "optB88-vdW single point on a slab, with a search for lower electronic states, 2 runs (66 to 69 atoms): 31 to 81 s each on 16 vCPUs (AMD EPYC).", "RPBE single point on a slab, with a search for lower electronic states, 2 runs (66 to 69 atoms): 29 to 54 s each on 16 vCPUs (AMD EPYC).", "rev-vdW-DF2 force constants of an adsorbate by finite differences in the DFT code (69 atoms): 336 s on 16 vCPUs (AMD EPYC)."]}